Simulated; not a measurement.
{"formula": "CuPtWO6", "space_group": "Pc", "property": "altermagnetism and spin splitting", "method": {"name": "r²SCAN+U (U = 3 eV on Cu and 3 eV on W)", "program": "dft", "known_error": "Its classing of a given order agreed with a second analysis for all 137 antiferromagnets in our tests, so it is as sure as the calculated order and structure."}, "notes": ["In the calculated order, spins are parallel out to 4.63 Å, and opposed in all of the Cu–Cu pairs at 4.64 Å and in half at 5.58 Å. The real crystal's pattern can be another.", "The values leave out spin–orbit coupling.", "The remaining notes are on the crystal's structure and ground state.", "In our tests on ten oxides and oxychlorides of divalent Cu, the gap in r²SCAN with a U missed measured ones by 0.4 eV on average, and was from 1.0 too narrow to 0.4 too wide.", "r²SCAN+U can choose the wrong magnetic order, or give one to a crystal that really has none.", "Where Cu is beyond divalent, the gap and the moments can be false: r²SCAN with a U gave both to LaCuO₃, whose films are paramagnetic metals (Wang et al., arXiv:2504.07369, 2025).", "With a U, an order of the d orbitals can distort a crystal far more than it really does."], "values": {"is_altermagnet": false, "largest_spin_moment_within_a_sphere_μB": 0.72, "best_other_order_less_best_altermagnet_meV_per_magnetic_atom": -4.4}, "structure": {"cell": {"a": 4.626, "b": 4.642, "c": 10.158, "beta": 115.61}, "sites": [["Cu", "2a", 0, 0.2504, 0], ["Pt", "2a", 0.3257, 0.2359, 0.3307], ["W", "2a", 0.6668, 0.2601, 0.6694], ["O", "2a", 0.0201, 0.0716, 0.8258], ["O", "2a", 0.3202, 0.4413, 0.5042], ["O", "2a", 0.3793, 0.0267, 0.1722], ["O", "2a", 0.6066, 0.4718, 0.8104], ["O", "2a", 0.6952, 0.0695, 0.5059], ["O", "2a", 0.9656, 0.433, 0.1639]], "relaxed_in": "r²SCAN+U (U = 3 eV on Cu and 3 eV on W)", "starting_structure": "a calculated one from the Alexandria database"}, "ground_state": {"method": "r²SCAN+U", "program": "dft", "energy_above_hull_meV_per_atom": 70, "magnetic_order": "antiferromagnetic"}, "notes_on_the_results": {"notes": ["It isn't an altermagnet, since a translation takes one spin's atoms to the other's, which makes the two spins' bands the same at every k-point. Of the orders that were searched, the best altermagnet lies 4.4 meV per Cu higher. That compares the best order of each sort on the structure and k-points of the search's rougher runs, and so leaves out what each gains by relaxing.", "The remaining notes are on the crystal's structure and ground state.", "The crystal's relaxation began in space group P4_2nm with 18 atoms in the primitive cell, and didn't keep that symmetry."]}}